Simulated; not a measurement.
{"formula": "AgMn(SeO4)2", "space_group": "C2/m", "property": "phonon spectrum", "method": {"name": "harmonic phonons by finite displacements in r²SCAN", "program": "Our DFT code for the forces and phonopy 4.13 for the interpolation, with our own scripts for the force constants and sums", "known_error": "In our tests of r²SCAN, 11 of 136 crystals with a measured structure had an imaginary mode, and in 7 crystals whose lowest mode was at 20i to 73i cm⁻¹, VASP's lay within 9 cm⁻¹ of it."}, "notes": ["The force constants are from frozen waves at 8 distinct wavevectors, on a superlattice that is at least 9 Å across.", "Its magnetic state has less symmetry than its space group, as has any distortion that comes with it, which can split modes, and where it makes two kinds of one named point, the softer is listed.", "The zone's boundary is listed only where a wave doubles the cell.", "The dispersion's lines are in the reciprocal axes of the conventional cell, and run from Γ up to the wave that doubles the primitive cell. A point with * is interpolated, which is least sure for the lowest branches, and can make a real mode imaginary. On a superlattice under 10 Å across, a low mode with * can be off by half or more, as one was in our test of HfVGe. The moments make some equivalent directions unlike. Each line is only one of those, and its indices don't say which. Without the LO–TO splitting, its longitudinal modes may be too low at ζ = 0, and any interpolated point is less sure.", "A negative frequency is an imaginary one.", "Wavevectors q are in the reciprocal axes of the conventional cell.", "The remaining notes are on the crystal's structure and ground state.", "r²SCAN can choose the wrong magnetic order, or give one to a crystal that really has none."], "caution": "Some of these results are doubtful; see the notes after them.", "structure": {"cell": {"a": 7.993, "b": 5.551, "c": 7.284, "beta": 93.92}, "sites": [["Ag", "2a", 0, 0, 0], ["Mn", "2c", 0, 0, 0.5], ["Se", "4i", 0.3682, 0, 0.7259], ["O", "4i", 0.2342, 0, 0.5383], ["O", "4i", 0.2853, 0, 0.9217], ["O", "8j", 0.0136, 0.2566, 0.2935]], "relaxed_in": "r²SCAN", "starting_structure": "a calculated one, made by putting other elements into a structure from the Materials Project or the Crystallography Open Database and relaxing it with the learned potential PET-OMat"}, "values": {"has_imaginary_modes": true, "most_imaginary_frequency_cm-1": -93, "most_imaginary_at": "q = (0, 0, 1/2)", "highest_frequency_cm-1": 939, "optical_frequencies_at_gamma_cm-1": [-46, 50, 77, 88, 112, 113, 118, 155, 193, 194, 210, 228, 233, 275, 324, 333, 335, 340, 355, 368, 385, 396, 402, 490, 513, 711, 764, 784, 790, 817, 836, 913, 933], "frequencies_at_zone_boundary_cm-1": {"q = (0, 0, 1/2)": [-93, 27, 35, 49, 62, 69, 79, 92, 123, 127, 168, 197, 199, 200, 234, 235, 279, 323, 337, 339, 340, 360, 369, 378, 395, 430, 490, 523, 712, 771, 783, 791, 833, 835, 934, 934], "q = (1, 0, 0)": [-89, 35, 42, 42, 90, 104, 119, 124, 132, 144, 153, 179, 182, 208, 237, 246, 249, 285, 295, 335, 341, 348, 378, 397, 414, 423, 477, 550, 712, 756, 790, 824, 825, 855, 918, 934], "q = (1, 0, 1/2)": [-71, 46, 66, 87, 92, 94, 96, 109, 126, 129, 165, 180, 182, 203, 235, 243, 249, 284, 300, 336, 340, 359, 375, 390, 406, 429, 475, 551, 715, 760, 788, 823, 825, 855, 914, 939], "q = (1/2, 1/2, 0)": [46, 49, 50, 66, 94, 100, 120, 125, 136, 158, 184, 187, 211, 223, 234, 236, 242, 307, 310, 344, 357, 362, 382, 385, 388, 422, 467, 540, 755, 756, 807, 818, 820, 876, 918, 925], "q = (1/2, 1/2, 1/2)": [46, 57, 69, 75, 85, 98, 113, 134, 141, 154, 184, 189, 200, 228, 232, 236, 241, 306, 313, 342, 356, 358, 380, 391, 394, 411, 475, 539, 754, 754, 805, 819, 820, 873, 923, 924]}, "dispersion_cm-1": {"(ζ, 0, 0)": {"ζ = 0": [-46, 0, 0, 0, 50, 77, 88, 112, 113, 118, 155, 193, 194, 210, 228, 233, 275, 324, 333, 335, 340, 355, 368, 385, 396, 402, 490, 513, 711, 764, 784, 790, 817, 836, 913, 933], "ζ = 1/2*": [-79, 26, 37, 57, 76, 85, 91, 109, 124, 133, 160, 186, 208, 210, 225, 232, 264, 308, 310, 324, 345, 358, 376, 392, 407, 412, 471, 539, 711, 768, 788, 793, 828, 845, 915, 934], "ζ = 1": [-89, 35, 42, 42, 90, 104, 119, 124, 132, 144, 153, 179, 182, 208, 237, 246, 249, 285, 295, 335, 341, 348, 378, 397, 414, 423, 477, 550, 712, 756, 790, 824, 825, 855, 918, 934]}, "(0, ζ, 0)": {"ζ = 0": [-46, 0, 0, 0, 50, 77, 88, 112, 113, 118, 155, 193, 194, 210, 228, 233, 275, 324, 333, 335, 340, 355, 368, 385, 396, 402, 490, 513, 711, 764, 784, 790, 817, 836, 913, 933], "ζ = 1/2*": [-23, 52, 63, 73, 95, 105, 125, 136, 141, 160, 175, 183, 198, 210, 237, 241, 266, 296, 322, 326, 354, 356, 385, 386, 393, 414, 484, 533, 750, 778, 793, 809, 826, 879, 921, 923], "ζ = 1": [-89, 35, 42, 42, 90, 104, 119, 124, 132, 144, 153, 179, 182, 208, 237, 246, 249, 285, 295, 335, 341, 348, 378, 397, 414, 423, 477, 550, 712, 756, 790, 824, 825, 855, 918, 934]}, "(0, 0, ζ)": {"ζ = 0": [-46, 0, 0, 0, 50, 77, 88, 112, 113, 118, 155, 193, 194, 210, 228, 233, 275, 324, 333, 335, 340, 355, 368, 385, 396, 402, 490, 513, 711, 764, 784, 790, 817, 836, 913, 933], "ζ = 1/4*": [-76, 22, 36, 38, 43, 70, 82, 105, 120, 124, 161, 195, 198, 205, 231, 234, 278, 324, 334, 337, 340, 358, 368, 382, 394, 418, 490, 518, 711, 768, 784, 791, 823, 837, 921, 937], "ζ = 1/2": [-93, 27, 35, 49, 62, 69, 79, 92, 123, 127, 168, 197, 199, 200, 234, 235, 279, 323, 337, 339, 340, 360, 369, 378, 395, 430, 490, 523, 712, 771, 783, 791, 833, 835, 934, 934]}}, "density_of_states": {"bin_width_cm-1": 50, "percent_of_modes": [5, 10, 11, 7, 11, 3, 9, 11, 4, 3, 3, 0, 0, 0, 3, 6, 6, 2, 6], "percent_imaginary": 1.3}, "mean_frequency_cm-1": null, "zero_point_energy_meV_per_atom": null, "vibrational_entropy_J_per_K_mol_atoms": null, "isochoric_heat_capacity_J_per_K_mol_atoms": null}, "ground_state": {"method": "r²SCAN", "program": "our DFT code", "energy_above_hull_meV_per_atom": 67, "magnetic_order": "antiferromagnetic"}, "notes_on_the_results": {"notes": ["No Born charges could be had, so the LO–TO splitting is left out near Γ, and the top of each band of modes may be too low. So may the highest frequency, and any gap between the bands may be too wide or not be real.", "There are imaginary modes at 4 of the 8 wavevectors that were calculated. The lowest calculated mode is 93i cm⁻¹ at q = (0, 0, 1/2). It has 69% of its kinetic energy on O and 30% on Se, and moves the atoms mostly along b. O moves furthest. So the crystal would distort at 0 K, unless zero-point motion prevents it. Heat can make such a structure stable, which harmonic phonons can't show.", "The sums over the modes don't count as values, since they need every mode to be real. With every imaginary mode, which is 1.3% of all, taken as a real one of the same size, the sums over the zone give a mean frequency of 369 cm⁻¹, a zero-point energy of 68.5 meV per atom, and at 298 K an entropy of 23.2 and a heat capacity of 18.7 J/(K·mol of atoms). The lowest gap in the spectrum runs from 430 to 467 cm⁻¹.", "The forces are those of its calculated antiferromagnetic order at 0 K.", "The remaining notes are on the crystal's structure and ground state.", "Without a U, the gap in r²SCAN of a compound with moments on an open d shell can be several times too narrow."]}, "run_times": {"this_property": ["Our DFT code, r²SCAN single point, 178 runs (spin-polarised): from 55 s (24 atoms, 192 k-points) to 3.7 min (48 atoms, 96 k-points) on 16 vCPUs, summing to 5.8 h.", "Our DFT code, PBEsol+U single point, 4 runs (24 atoms, spin-polarised): from 12 s (40 k-points) to 38 s (192 k-points) on 16 vCPUs (AMD EPYC), summing to 95 s.", "Our DFT code, PBEsol+U single point, 2 runs (24 atoms, 24 k-points, spin-polarised, light settings): 12 to 23 s each on 4 vCPUs (AMD EPYC).", "Our DFT code, PBEsol+U search for the lowest filling of the orbitals, 2 runs (24 atoms, 12 k-points, spin-polarised, light settings): 10 to 12 s each on 4 vCPUs (AMD EPYC).", "Our DFT code, PBEsol+U relaxation (24 atoms, 72 k-points, spin-polarised, 12 steps): 69 s on 16 vCPUs (AMD EPYC).", "Our DFT code, PBEsol+U single point with band energies, 3 runs (24 atoms, 140 k-points, spin-polarised): from 30 s (bands at 15 k-points) to 61 s (bands at 234 k-points) on 16 vCPUs (AMD EPYC), summing to 2.2 min.", "phonopy, phonon spectrum and thermal properties from given force constants (12 atoms): 2 s on 4 vCPUs (AMD EPYC).", "phonopy, phonon density of states from given force constants (12 atoms): 2 s on 4 vCPUs (AMD EPYC).", "phonopy, phonon dispersion from given force constants (12 atoms): 1 s on 4 vCPUs (AMD EPYC).", "Together these used 94 vCPU-hours."]}}